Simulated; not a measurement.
{"formula": "Sr3PtZn2", "space_group": "Pnma", "property": "relaxed structure and formation energy", "method": {"name": "r²SCAN", "program": "our DFT code", "known_error": "On alloys and other crystals with few anions or none in our tests, it missed measured formation enthalpies by 0.05 eV per atom and volumes by 1.5% on average. Its competing phases and elements may have used any of our builds. Put on one zero, their energies agreed within 0.13 meV per atom in nine of ten, but about one magnetic run in fifty ended in another state."}, "notes": ["A learned potential took the relaxation's first steps, and DFT finished it. No distortion of lower symmetry was looked for, except any that an order of spins or orbitals brings, so the crystal may be unstable against one.", "The values with spin–orbit coupling rest on a further run, with no atom moved. All the others leave it out. In our tests on six compounds, our DFT code and VASP differed by 0.01 eV per atom on average in the coupling's effect on the formation energy.", "The hull is built from a list of measured and predicted phases of these elements, in the same method. Most of those were relaxed by a learned potential and then loosely by DFT, which in a few left the potential's cell as it was.", "In our tests the cohesive energies of 22 transition metals missed by 0.4 eV per atom on average, and a compound carries its elements' errors in proportion.", "The states at the Fermi level are averaged over about 0.1 eV.", "A label such as Sr1 counts that element's sites, in the structure's order.", "The formation energy is relative to fcc Sr (ferromagnetic in r²SCAN, unlike the real metal; the moments lower that metal by about 8 meV per Sr atom), fcc Pt and hcp Zn.", "Our list of phases has no other structure of this formula, so none was compared."], "values": {"formation_energy_eV_per_atom": -0.485, "energy_above_hull_meV_per_atom": 7, "cohesive_energy_eV_per_atom": 2.82, "band_gap_eV": 0.0, "states_at_fermi_level_per_eV_per_atom": 0.67, "unenhanced_sommerfeld_coefficient_mJ_per_K2_per_mol_of_atoms": 1.57, "density_g_per_cm3": 5.33, "volume_Å3_per_atom": 30.58, "magnetic_order": "none", "formation_energy_with_spin_orbit_eV_per_atom": -0.471, "band_gap_with_spin_orbit_eV": 0.0, "states_at_fermi_level_with_spin_orbit_per_eV_per_atom": 0.69, "dimensions_of_bonding": 3, "is_polar": false, "nearest_neighbours_Å": {"Pt–Zn": 2.6, "Sr–Pt": 3.15}, "neighbours": {"Sr1": "1 Pt at 3.24 Å and 5 Zn (2 at 3.31, 2 at 3.47 and 1 at 3.71 Å)", "Sr2": "2 Pt at 3.15 Å, 4 Zn (1 at 3.21, 2 at 3.31 and 1 at 3.47 Å) and 3 Sr (1 at 3.96 and 2 at 4.10 Å)", "Sr3": "3 Pt (1 at 3.18 and 2 at 3.26 Å), 5 Zn (1 at 3.25, 2 at 3.29 and 2 at 3.38 Å) and 5 Sr (2 at 3.86, 1 at 3.96 and 2 at 4.10 Å)", "Pt": "3 Zn (2 at 2.60 and 1 at 2.61 Å) and 6 Sr at 3.15 to 3.26 Å", "Zn1": "1 Pt at 2.61 Å and 7 Sr at 3.29 to 3.71 Å", "Zn2": "2 Pt at 2.60 Å (117° apart) and 7 Sr at 3.21 to 3.47 Å"}, "lowest_mixture_of_other_formulas": [{"formula": "Sr4PtZn3", "space_group": "Pmm2", "share_of_atoms": 0.667, "formation_energy_eV_per_atom": -0.419, "structure_is_from": "Alexandria"}, {"formula": "Sr2PtZn", "space_group": "P2_1/m", "share_of_atoms": 0.333, "formation_energy_eV_per_atom": -0.639, "structure_is_by_analogy": true}], "energy_above_that_mixture_meV_per_atom": 7}, "structure": {"cell": {"a": 12.718, "b": 4.44, "c": 12.998}, "sites": [["Sr", "4c", 0.0591, 0.25, 0.1268], ["Sr", "4c", 0.2167, 0.25, 0.7958], ["Sr", "4c", 0.3872, 0.25, 0.0509], ["Pt", "4c", 0.1234, 0.25, 0.3679], ["Zn", "4c", 0.2906, 0.25, 0.4844], ["Zn", "4c", 0.4681, 0.25, 0.8141]], "relaxed_in": "r²SCAN", "before_relaxation": {"source": "a calculated one from the Alexandria database", "space_group": "Pnma", "cell": {"a": 12.804, "b": 4.468, "c": 12.997}, "sites": [["Sr", "4c", 0.0571, 0.25, 0.1282], ["Sr", "4c", 0.2185, 0.25, 0.7953], ["Sr", "4c", 0.3866, 0.25, 0.0515], ["Pt", "4c", 0.124, 0.25, 0.3694], ["Zn", "4c", 0.2933, 0.25, 0.4871], ["Zn", "4c", 0.4715, 0.25, 0.8133]]}}, "notes_on_the_results": {"notes": ["The relaxed crystal is itself among the listed phases, one from Alexandria.", "Weak moments appear on a coarse mesh of k-points, but the finest leaves only a net 0.26 μB in its cell of 24 atoms, which counts as a trace."]}, "run_times": {"relaxation_and_ground_state": ["The learned potential PET-MAD, first guess at the structure, which DFT may not use (24 atoms): 11 s on 4 vCPUs (Intel Xeon).", "Our DFT code, r²SCAN single point, 2 runs (24 atoms, spin-polarised): 46 s (12 k-points) and 4.0 min (126 k-points) on 16 vCPUs (Intel Xeon).", "Our DFT code, r²SCAN single point, 3 runs (24 atoms, 60 k-points, light settings): from 21 s to 2.1 min (spin-polarised) on 4 vCPUs (AMD EPYC 9R45), summing to 3.8 min.", "Our DFT code, r²SCAN relaxation, 2 runs (24 atoms, 48 k-points, spin-polarised, 5 steps): 2.0 to 2.1 min each on 16 vCPUs.", "Our DFT code, r²SCAN single point with band energies (24 atoms, 81 k-points, bands at 81 k-points): 50 s on 16 vCPUs (AMD EPYC).", "Our DFT code, r²SCAN single point with density of states (24 atoms, 32 k-points, 256-point k-mesh for the density of states): 60 s on 4 vCPUs (AMD EPYC 9R45).", "Our DFT code, r²SCAN+SOC single point with density of states (24 atoms, 32 k-points, 256-point k-mesh for the density of states): 1.9 min on 16 vCPUs (AMD EPYC).", "Together these used 3.4 vCPU-hours."]}}